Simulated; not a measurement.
{"formula": "La2ZnIrO6", "space_group": "P2_1/c", "property": "surface energy and band edges", "of": {"face": "(0 1 0)", "termination": "half a plane of O, with half a plane of O at 0.47 Å, La at 1.34 Å, O at 1.53 Å, ZnIr at 1.64 Å, O at 1.75 Å, La at 1.94 Å, 2 O at 2.84 Å, 2 O at 3.30 Å and La at 4.20 Å beneath it as cut"}, "method": {"name": "r²SCAN on a slab, with HSE06 for the band edges that are marked so", "program": "dft", "known_error": "Magnets with a gap are untested, and on ten faces of other crystals ionisation energies were on average 0.8 eV too low in r²SCAN and 0.4 eV off in HSE06, and up to 1.7 and 1.1 too low."}, "notes": ["Those differ slightly, which adds to the error of any difference between the runs, and can by itself fail a check.", "The slab was started in the crystal's magnetic order, and no other was tried at the face.", "The moments are sizes, for each element's outermost atoms, however deep those lie. Each is within a sphere whose radius is about 0.4 of its atom's shortest bond, so a change in that bond at the face changes the value by that alone.", "The cut isn't flat, but goes round some atoms.", "The cut breaks 18.2 La–O (2.44 to 2.78 Å) and 9.1 Zn–O (2.07 to 2.12 Å) bonds per nm², for the two new faces together.", "The slab's atoms weren't shaken in DFT, so any distortion that orders the orbitals at the face may have been missed. In our tests with a U on six faces whose ions have a choice of orbitals, shaking lowered two surface energies, by 12 and 23%.", "The slab is bare and stoichiometric. A learned potential (PET-OMat) chose its cut and starting positions, from which r²SCAN relaxed it, with its middle held. A reconstruction may have been missed.", "The values leave out spin–orbit coupling.", "The remaining notes are on the crystal's structure and ground state.", "The magnetic orders were compared without spin–orbit coupling, which is strong on Ir, and can change which is lowest.", "r²SCAN can choose the wrong magnetic order, or give one to a crystal that really has none."], "caution": "The crystal's structure or ground state is in some doubt; see the notes after the results.", "values": {"surface_energy_J_per_m2": 1.36, "ionisation_energy_eV": 4.35, "electron_affinity_eV": 4.18, "ionisation_energy_hse06_eV": 4.95, "electron_affinity_hse06_eV": 3.52, "gap_at_face_eV": 0.17, "tensile_surface_stress_averaged_over_directions_N_per_m": 0.3, "outer_atoms_move_out_from_slab_middle_A": {"O": -0.15}, "moment_within_spheres_of_topmost_atoms_μB": {"Ir": 0.68}, "their_moment_within_spheres_in_the_crystal_μB": {"Ir": 0.46}}, "structure": {"cell": {"a": 5.59, "b": 5.723, "c": 9.631, "beta": 125.12}, "sites": [["La", "4e", 0.2348, 0.0523, 0.7487], ["Zn", "2a", 0, 0, 0], ["Ir", "2d", 0.5, 0, 0.5], ["O", "4e", 0.1552, 0.2052, 0.4516], ["O", "4e", 0.2588, 0.7132, 0.4543], ["O", "4e", 0.3427, 0.0193, 0.2542]], "relaxed_in": "r²SCAN", "starting_structure": "a calculated one from the Materials Project", "slab": {"atoms": 60, "thickness_A": 17.2, "surface_cell": {"a": 5.59, "b": 7.88, "gamma": 90.4}}}, "ground_state": {"method": "r²SCAN", "program": "dft", "energy_above_hull_meV_per_atom": 12, "magnetic_order": "ferromagnetic", "kind_of_order_is_decided_in_this_method": false}, "notes_on_the_results": {"notes": ["Another cut of this face gives 1.38 J/m².", "The remaining notes are on the crystal's structure and ground state.", "The magnetic order is undecided, since the lowest states are too close to rank with confidence.", "The gap depends on the order: in r²SCAN and on the same k-points, another state, with opposed spins and no net moment, has a gap that is 0.16 eV wider.", "Without a U, the gap in r²SCAN of a compound with moments on an open d shell can be several times too narrow."]}, "run_times": {"this_property": ["The learned potential PET-OMat, first guess at the structure, which DFT may not use (20 atoms): 10 s on 4 vCPUs (Intel Xeon).", "The learned potential PET-OMat, screening and relaxations of candidate slabs, 4 runs (at most 96 atoms): from 90 s (1 face) to 6.7 min (14 faces) on 16 vCPUs, summing to 12 min.", "r²SCAN relaxation in a fixed cell, 10 runs (spin-polarised, cell with vacuum): from 1.9 min (40 atoms, 12 k-points, 7 steps) to 4.0 min (120 atoms, 6 k-points, 7 steps) on 16 vCPUs (AMD EPYC), summing to 28 min.", "r²SCAN single point, 20 runs (spin-polarised): from 21 s (20 atoms, 150 k-points) to 4.8 min (60 atoms, 24 k-points, cell with vacuum) on 16 vCPUs (AMD EPYC), summing to 40 min.", "r²SCAN single point with band energies, 6 runs (spin-polarised): from 14 s (20 atoms, 72 k-points, bands at 1 k-point) to 9.2 min (120 atoms, 12 k-points, bands at 17 k-points, cell with vacuum) on 16 vCPUs (AMD EPYC), summing to 34 min.", "r²SCAN single point with band energies (20 atoms, 36 k-points, bands at 1 k-point, spin-polarised): 20 s on 4 vCPUs (AMD EPYC).", "HSE06 single point with band energies (20 atoms, 36 k-points, bands at 4 k-points, spin-polarised): 90 s on 16 vCPUs (AMD EPYC).", "HSE06 single point, 2 runs (80 atoms, 4 k-points, spin-polarised, cell with vacuum): 2.9 to 3.7 h each on 32 vCPUs (AMD EPYC).", "HSE06 single point, 3 runs (40 atoms, 9 k-points, spin-polarised, cell with vacuum): 49 to 83 min each on 16 vCPUs (AMD EPYC), summing to 3.5 h.", "r²SCAN single point (60 atoms, 100 k-points, spin-polarised, cell with vacuum): 1.8 h on 16 vCPUs (AMD EPYC).", "Together these used 326 vCPU-hours.", "These runs were for 5 cuts of its faces together."]}}